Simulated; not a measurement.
{"formula": "CdP4", "space_group": "P2_1/c", "property": "lattice thermal conductivity", "of": {"temperature_K": 600}, "method": {"name": "the phonons' Boltzmann equation with three-phonon, four-phonon and isotope scattering, and wave-like tunnelling between branches, on forces from r²SCAN", "program": "The DFT code, phono3py 4.13 and FourPhonon 1.3, with our own scripts for the force constants", "known_error": "In our tests near 300 K, some in PBEsol, crystals that were too anharmonic for this method or had imaginary modes came out at 0.3 to 4 times the measured value."}, "notes": ["Wavevectors q are in the reciprocal axes of the conventional cell."], "caution": "Some of these results are doubtful; see the notes after them.", "values": {"conductivity_W_per_m_K": null}, "structure": {"cell": {"a": 5.289, "b": 5.176, "c": 7.66, "beta": 99.41}, "sites": [["Cd", "2a", 0, 0, 0], ["P", "4e", 0.2623, 0.2104, 0.7519], ["P", "4e", 0.3995, 0.602, 0.1003]], "relaxed_in": "r²SCAN", "starting_structure": "a measured one from the Crystallography Open Database"}, "ground_state": {"method": "r²SCAN", "program": "dft", "energy_above_hull_meV_per_atom": 0, "magnetic_order": "none"}, "notes_on_the_results": {"notes": ["The conductivity isn't settled, since at 600 K the calculated widths of its phonons are on average 9.4% of their frequencies, and we trust this perturbation theory only up to 8%. Without four-phonon scattering, whose calculated rates are unsure once they are so high, the mean width would be 3.5%. The fitted force constants give no imaginary phonon.", "The solution itself came to 0.72 W/(m K), as a mean over directions. That and the figures below may be far off, and count as no values. In our tests, crystals that were too anharmonic mostly came out at 0.4 to 0.9 times their measured conductivities, but CuI at 4 times. The force constants were fitted to the forces in 142 randomly displaced supercells, with Born charges found by perturbation theory with r²SCAN.", "By direction, the solution came to 0.50 W/(m K) along a, 0.90 along b and 0.76 along c.", "The heat capacity is 1.92 MJ/(m³ K). In displacements as large as classical thermal motion's, the cubic forces are 23% of the harmonic ones. The strongest bonds set that figure, which says little of a loosely held atom. Over all the modes, most of which carry little heat, the phonons' widths are on average 9.4% of their frequencies, and would be 3.5% without four-phonon scattering. Four-phonon collisions make 31% of the scattering of those that carry the heat.", "Half of the heat is carried by phonons below 112 cm⁻¹, and nine tenths below 292, in a spectrum that reaches 483 and whose widest gap runs from 300 to 381. Half is carried by free paths of over 1.4 nm, in modes that hold 5.9% of the heat capacity. Half is carried by phonons that are faster than 1.8 km/s, and half by those that live longer than 0.88 ps. These medians follow whichever modes still carry the heat, so more scattering can raise them.", "By frequency, in steps of 50 cm⁻¹ from zero, the shares of the heat are 27, 19, 21, 10, 10, 4, 0, 2 and 6%, with 1% above 450. By branch, counted from the lowest at each wavevector, the first 6 carry 9, 6, 13, 4, 8 and 5%, and the other 24 together 55%.", "These are the 8 modes with the largest shares of the heat on this mesh of 847 wavevectors, each with its number of equivalent wavevectors, its frequency, speed and lifetime, and their joint share: branch 3 at q = (1/11, 0, 0), ×2, 29 cm⁻¹, 4.6 km/s, 14 ps, 4.8%; branch 1 at q = (1/11, 1/11, 0), ×4, 20 cm⁻¹, 2.1 km/s, 21 ps, 2.5%; branch 3 at q = (0, 1/11, 0), ×2, 29 cm⁻¹, 4.0 km/s, 9.2 ps, 2.4%; branch 2 at q = (0, 1/11, 0), ×2, 19 cm⁻¹, 3.1 km/s, 12 ps, 1.9%; branch 1 at q = (1/11, 0, 0), ×2, 13 cm⁻¹, 2.2 km/s, 21 ps, 1.6%; branch 5 at q = (0, 1/11, 1/7), ×4, 48 cm⁻¹, 3.9 km/s, 3.4 ps, 1.5%; branch 2 at q = (1/11, 1/11, 0), ×4, 23 cm⁻¹, 2.7 km/s, 6.2 ps, 1.3%; branch 1 at q = (0, 0, 1/7), ×2, 15 cm⁻¹, 2.2 km/s, 14 ps, 1.3%. The modes nearest Γ also stand for the longer waves that the mesh misses, so their shares, and those of the lowest frequencies, depend on the mesh. The four-phonon rates are sampled at random, so the lifetime and share of a mode that is scattered mostly that way can be far off.", "It would be 57% higher without four-phonon scattering, the same with one isotope of each element, and the same by relaxation times, which treat every collision as resisting the flow. Tunnelling between modes gives 28% of it, or 0.20 W/(m K), which is left out of the shares of the heat above. Our own correction for the longest sound waves, which phono3py's mesh samples poorly, gives 6% of the conductivity. In grains of 100 nm, whose walls scatter every phonon, it is 0.68 W/(m K), or 94% as much. That includes 0.20 W/(m K) of tunnelling, which was calculated again with the walls' scattering added to the modes' widths. Of the heat in those grains, tunnelling aside, half is carried below 117 cm⁻¹ and nine tenths below 387, and the lowest three branches carry 22%. With tunnelling, the conductivity within such a grain is 0.44 W/(m K) along a, 0.86 along b and 0.74 along c. Tunnelling isn't calculated again for the mean values without four-phonon scattering and with one isotope of each element, but is held at 0.20 W/(m K).", "By the fitted force constants, the lowest optical mode at Γ is 35 cm⁻¹, with 89% of its kinetic energy on Cd and 11% on P; and the lowest mode of the waves that double the cell, at q = (0, 0, 1/2), is 29 cm⁻¹, with 97% of its kinetic energy on Cd. Under 40 cm⁻¹ the fit can be off by tens of cm⁻¹, and can hide a weak instability. A mode can be low because its atoms are heavy, so these shares needn't show which atom is held most loosely.", "At 600 K its phonons are strongly damped. Heat then also shifts their frequencies, which is left out, and can change the value by a third or more.", "A separate calculation of its harmonic spectrum, by frozen waves, found no imaginary mode at its own wavevectors.", "The remaining notes are on the crystal's structure and ground state.", "At its size, the gap in r²SCAN is typically 20 to 40% too narrow, by our tests, and can be under half the real one."]}, "run_times": {"this_property": ["Drawing of randomly displaced supercells: 2 s on 4 vCPUs (AMD EPYC).", "r²SCAN single point, 96 runs: from 7 s (50 atoms, 2×2×2 k-mesh) to 20 s (50 atoms, 12 k-points) on 16 vCPUs, summing to 19 min.", "r²SCAN single point, 50 runs: from 16 s (30 atoms, 12 k-points) to 33 s (40 atoms, 2×2×2 k-mesh) on 4 vCPUs (AMD EPYC), summing to 19 min.", "r²SCAN DFPT permittivity and Born charges with their ground state (10 atoms, 120 k-points, 486-point k-mesh for the density and further k-points of its own for the field's response): 89 s on 16 vCPUs (AMD EPYC).", "phono3py and FourPhonon, phonon Boltzmann transport with three-phonon scattering and randomly sampled four-phonon processes, after a fit of force constants to given forces (10 atoms, 847 three-phonon q-points): 5.3 min on 16 vCPUs (AMD EPYC).", "Together these used 8.1 vCPU-hours."]}}